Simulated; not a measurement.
{"step": "cyclo[CCH(O)CH2CH2CCHCH2CH2]* → cyclo[CCH(O)CH2CH2CCHCH2CH]* + H*", "face": "Ru(0001)", "about": "Part of a network of reactions for the thermal atomic layer deposition of Ru on itself. The slab was cut from the crystal at rev-vdW-DF2's lattice (a = 2.711, c = 4.276 Å), and is 6.4 Å thick, with its lowest 50% of atoms held. In rev-vdW-DF2's tests of this slab with Cl, CO and an adatom, a finer k-mesh than the energies' moved an energy of adsorption by up to 0.01 eV (0.5%), a wider cell (where the site was the same) by 0.01 eV (0.6%), and more held layers by 0.07 eV (3.3%), where the percentages are of those energies' mean size.", "method": "Plane-wave PAW DFT in our DFT code. rev-vdW-DF2 made the structures and vibrations, from starts that learned potentials proposed, and r²SCAN+rVV10, optB88-vdW and RPBE are single points on those structures. optB88-vdW is close kin to rev-vdW-DF2, so their agreement shows little, and RPBE has no dispersion, so it binds large fragments too weakly. A star marks what is adsorbed. Each fragment is alone in its cell on a clean face, where a film that grows is crowded and rough. Energies are electronic, with no zero-point energy unless they say so. The slab is Ru64, with its lowest 32 atoms held, in a cell of 1.02 nm² by 25 Å, with a dipole correction. Its k-mesh is 2×2 shifted for structures and 3×3 shifted for energies, which are extrapolated from a Gaussian smearing of 0.2 eV. Each energy had a search for lower electronic states. rev-vdW-DF2's also tested for a magnet, and the other methods have spin only where it found one. Wavenumbers are with the slab held still, so by the reduced mass the stretch of a bond to one of its atoms is too low, by up to about half where that atom is much the lighter. Reactants and products are each at their lowest found, and apart, from runs that aren't among those timed here. Atoms count as bonded within 1.22 times the sum of their covalent radii plus 0.1 Å, and hollows of different stacking aren't told apart.", "search": "The learned potential PET-MAD began 18 scans and 40 guesses with the bonds half made, and refined the lowest, which it also tried at 24 other places. Another learned potential climbed from 32 copies of the lowest tops. DFT tried 3 of the lowest paths, and a lower one may exist. Moves between sites and conformers are taken to be faster than the step. One calculator jumped between all these structures, which is the likely cause of any warning on its trajectory's energy.", "known_errors": ["Against 15 barriers of small molecules on Ru, Rh, Ir and NiAl, derived from measurements (three are those of functionals that match molecular beams, one of them RPBE), the mean absolute error was 0.41 eV (46% of the mean size) in rev-vdW-DF2, 0.50 (55%) in r²SCAN+rVV10, 0.35 (39%) in optB88-vdW and 0.16 (18%) in RPBE. On average rev-vdW-DF2 put the 7 from the gas 0.56 eV (77%) too low, the 5 splittings on the surface 0.29 eV (31%) too low and the 3 recombinations 0.28 eV (22%) too high. In rev-vdW-DF2, 29 differences between them of over 0.2 eV (0.87 on average) were 58% off, and 86% had the right sign. So rev-vdW-DF2 missed our pass mark (0.2 eV and 25%, with differences under 50% off and 85% right in sign). RPBE met it. Trends between faces are barely tested. No measured case had a halogen, a precursor or a large ligand, or was on Mo or a silicide.", "A random 162 steps were searched again on PET-MAD alone, about three times as hard and from another seed. In rev-vdW-DF2 its top was over 0.1 eV lower (about 14% of a typical barrier) in 24, and that much higher in 11. Only 10 of the lower ones were converged saddles that lead to the products, and those were at most 0.5 eV lower.", "As a test of the program alone, VASP made r²SCAN+rVV10 single points on the same structures for 1099 steps of smaller fragments without spin. Its barriers differed from our DFT code's by a mean 0.004 eV (0.6% of their mean size), and by at most 0.03."], "outcome": "The top is a saddle that was converged on DFT's forces, with a negative curvature along its mode. DFT relaxations from its two sides gave the structures before and after it. Those could stop at 0.05 eV/Å, so either may be a shelf and no true minimum.", "top_above_the_reactants_eV": {"rev-vdW-DF2": 0.33, "r²SCAN+rVV10": 0.37, "optB88-vdW": 0.39, "RPBE": 0.38, "range": "0.06 eV, 16% of their mean size (0.06 eV without RPBE)"}, "reaction_energy_eV": {"rev-vdW-DF2": -0.3, "r²SCAN+rVV10": -0.29, "optB88-vdW": -0.25, "RPBE": -0.23, "range": "0.07 eV, 26% of their mean size (0.05 eV without RPBE)", "signs": "agree"}, "rates": {"about": "By transition-state theory, at kT/h over the highest in free energy of the top and the two sides, with no tunnelling, diffusion or count of equivalent paths. Where two fragments meet, a constant is per site, and is to be multiplied by both coverages. The adsorbate's atoms vibrate harmonically on a rigid slab, with imaginary modes and those under 50 cm⁻¹ raised to that, which understates the entropy of what is loosely bound.", "°C": [200, 300, 400], "forward": {"rev-vdW-DF2_zero_point_change_to_the_top_eV": -0.13, "rev-vdW-DF2_prefactor_over_the_top_at_300_°C_per_s": "1.0e+13", "log10_rate_constant_per_s": {"rev-vdW-DF2": [10.8, 11.3, 11.6], "r²SCAN+rVV10": [10.4, 10.9, 11.3], "optB88-vdW": [10.2, 10.8, 11.2], "RPBE": [10.3, 10.8, 11.2], "range": [0.6, 0.5, 0.4], "range_without_RPBE": [0.6, 0.5, 0.4]}}, "backward": {"rev-vdW-DF2_zero_point_change_to_the_top_eV": 0.0, "rev-vdW-DF2_prefactor_over_the_top_at_300_°C_per_s": "1.1e+13", "log10_rate_constant_per_s": {"rev-vdW-DF2": [6.2, 7.4, 8.3], "r²SCAN+rVV10": [5.9, 7.2, 8.1], "optB88-vdW": [6.1, 7.4, 8.3], "RPBE": [6.4, 7.6, 8.4], "range": [0.5, 0.4, 0.3], "range_without_RPBE": [0.3, 0.2, 0.2]}}}, "in_rev-vdW-DF2": {"apart": {"cyclo[CCH(O)CH2CH2CCHCH2CH2]*": "O to 1 Ru; C to 2 Ru (×2); H to 1 Ru; C to 1 Ru", "H*": "H to 3 Ru", "cyclo[CCH(O)CH2CH2CCHCH2CH]*": "O to 1 Ru; C to 2 Ru (×2); C to 1 Ru (×2)"}, "along_the_path": {"before": {"eV_against_the_top_on_the_structures_mesh": -0.33, "parting_C5–H6_Å": 1.16, "bonded": "O to 1 Ru; C to 2 Ru (×2); H to 1 Ru; C to 1 Ru"}, "top": {"eV_against_the_top_on_the_structures_mesh": 0.0, "parting_C5–H6_Å": 1.58, "bonded": "O to 1 Ru; C to 2 Ru (×2); C to 1 Ru (×2); H to 1 Ru"}, "after": {"eV_against_the_top_on_the_structures_mesh": -0.61, "parting_C5–H6_Å": 2.62, "bonded": "O to 1 Ru; C to 2 Ru (×2); C to 1 Ru (×2); H to 3 Ru"}}, "at_the_top": {"bonds_to_the_slab_Å": {"O1–Ru(s)": [1.96], "C4–Ru(s)": [2.1, 2.11], "C5–Ru(s)": [2.29], "H6–Ru(s)": [1.66], "C11–Ru(s)": [2.17], "C13–Ru(s)": [2.09, 2.1]}, "own_bonds_Å": {"O1–C2": 1.42, "C2–C4": 1.53, "C4–C5": 1.5, "C5–C8": 1.53, "C8–C11": 1.53, "C11–C13": 1.48, "C13–C14": 1.52, "C2–C17": 1.54, "C14–C17": 1.54}, "bader_charge_e": -1.15, "bader_charges_e": {"O1": -0.96, "C2": 0.52, "C4": -0.3, "C5": -0.11, "C8": 0.05, "C11": -0.14, "C13": -0.29, "C14": 0.04, "C17": 0.04}, "work_function_eV": {"clean": 5.3, "with_it": 4.4}, "d_band_centre_of_the_bonded_atoms_when_clean_eV": -1.46, "largest_move_of_a_slab_atom_Å": 0.08, "wavenumbers_cm-1": "893i 111 125 160 180 241 274 298 353 355 384 423 430 446 471 533 568 624 652 692 782 798 822 846 885 901 917 947 975 993 1029 1072 1082 1096 1112 1142 1161 1172 1211 1233 1247 1254 1296 1301 1388 1397 1432 1864 2630 2823 2856 2898 2902 2903 2935 2951 2996", "structure_Å": "O1 0.00 0.00 2.00; C2 1.02 -0.74 2.64; H3 1.55 -0.04 3.33; C4 2.06 -1.31 1.66; C5 3.23 -2.07 2.21; H6 4.65 -2.19 1.55; H7 3.80 -1.44 2.92; C8 2.97 -3.46 2.82; H9 2.65 -3.33 3.87; H10 3.92 -4.02 2.87; C11 1.92 -4.28 2.06; H12 1.77 -5.25 2.57; C13 0.66 -3.61 1.67; C14 -0.28 -2.97 2.69; H15 -0.67 -3.75 3.38; H16 -1.21 -2.58 2.18; C17 0.34 -1.83 3.50; H18 1.07 -2.23 4.22; H19 -0.45 -1.33 4.08; Ru(s) -0.13 0.00 0.04; Ru(s) 1.18 -2.36 0.07; Ru(s) 2.55 -0.04 0.06; Ru(s) 3.94 -2.36 0.06; Ru(s) 2.58 -4.74 0.05; Ru(s) -0.14 -4.68 0.07"}}, "run_times": ["a search for a fragment's poses with the learned potential PET-MAD (83 atoms): 467 s on 16 vCPUs (Intel Xeon).", "a search for a step's saddles with the learned potential PET-MAD (83 atoms): 373 s on 16 vCPUs (Intel Xeon).", "rev-vdW-DF2 search for a saddle and its ends in our DFT code, with the learned potential PET-MAD choosing the steps, 2 runs (83 atoms): 264 to 525 s each on 16 vCPUs (AMD EPYC).", "rev-vdW-DF2 relaxation of a slab in our DFT code (64 atoms): 29 s on 16 vCPUs (AMD EPYC).", "rev-vdW-DF2 single point on a slab in our DFT code, with a search for lower electronic states, 3 runs (64 to 83 atoms): 18 to 371 s each on 16 vCPUs (AMD EPYC).", "r²SCAN+rVV10 single point on a slab in our DFT code, with a search for lower electronic states, 2 runs (64 to 83 atoms): 115 to 265 s each on 16 vCPUs (AMD EPYC, Intel Xeon).", "optB88-vdW single point on a slab in our DFT code, with a search for lower electronic states, 2 runs (64 to 83 atoms): 35 to 163 s each on 16 vCPUs (AMD EPYC, Intel Xeon).", "RPBE single point on a slab in our DFT code, with a search for lower electronic states, 2 runs (64 to 83 atoms): 31 to 93 s each on 16 vCPUs (AMD EPYC, Intel Xeon).", "searches for saddles and their ends with a learned potential, and not DFT (83 atoms): 15 s on one shared H100.", "rev-vdW-DF2 force constants of an adsorbate by finite differences in our DFT code, 4 runs (83 atoms): 422 to 798 s each on 16 vCPUs (AMD EPYC, Intel Xeon)."]}